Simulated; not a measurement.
{"formula": "C12H16O2", "space_group": "P2_1/c", "property": "refractive index and optical absorption", "method": {"name": "r²SCAN+rVV10 by independent particles, moved to HSE06's gap, without excitons, local fields, phonons or spin–orbit coupling", "program": "dft", "known_error": "In our tests on three crystals of molecules or rare-gas atoms the refractive index was 6 to 9% too high, partly because their relaxed cells are denser than the measured ones."}, "notes": ["The onsets rest on HSE06's gap, which is too narrow in such crystals, and leave out excitons, which lower a real edge and so take back much of that error, or reverse it. In our two tests, that gap lay 0.3 and 0.4 eV above the measured edge of absorption.", "Coordinates of k are in the reciprocal axes of the conventional cell.", "The remaining notes are on the crystal's structure and ground state.", "In a crystal of molecules, the gap in r²SCAN+rVV10 was typically 35 to 45% narrower than by G₀W₀ in our tests."], "structure": {"cell": {"a": 8.194, "b": 5.385, "c": 12.845, "beta": 125.21}, "sites": [["C", "4e", 0.0122, 0.2425, 0.3534], ["C", "4e", 0.0421, 0.528, 0.0976], ["C", "4e", 0.1253, 0.6183, 0.0206], ["C", "4e", 0.2288, 0.1864, 0.9233], ["C", "4e", 0.3384, 0.5413, 0.0747], ["C", "4e", 0.3544, 0.2385, 0.5637], ["H", "4e", 0.1076, 0.6815, 0.5044], ["H", "4e", 0.1485, 0.0886, 0.6787], ["H", "4e", 0.2376, -0.0108, 0.9075], ["H", "4e", 0.2823, 0.2109, 0.3747], ["H", "4e", 0.3035, 0.1614, 0.1145], ["H", "4e", 0.3872, 0.635, 0.0213], ["H", "4e", 0.4371, 0.6028, 0.1739], ["H", "4e", 0.5106, 0.2094, 0.1094], ["O", "4e", 0.1195, 0.6389, 0.7384]], "relaxed_in": "r²SCAN+rVV10", "starting_structure": "a measured one from the Crystallography Open Database"}, "values": {"refractive_index_at_long_wavelengths": 1.65, "electronic_permittivity": 2.71, "refractive_index_at_589_nm": 1.66, "refractive_index_at_589_nm_by_polarisation": {"along b": 1.65, "at 22° from c": 1.66, "at 58° from a": 1.69}, "birefringence_at_long_wavelengths": 0.038, "birefringence_at_589_nm": 0.04, "abbe_number": 58, "onset_of_direct_absorption_at_1_per_μm_eV": 5.2, "onset_above_band_gap_eV": 0.13, "onset_of_direct_absorption_at_10_per_μm_eV": 6.71, "direct_absorption_at_589_nm_per_μm": 0, "efficiency_of_an_ideal_solar_cell_0.5_μm_thick_by_direct_absorption_percent": 0.0}, "ground_state": {"method": "r²SCAN+rVV10", "program": "dft", "energy_above_hull_meV_per_atom": 150, "magnetic_order": "none"}, "notes_on_the_results": {"notes": ["Every transition is moved up by 1.31 eV, which makes the least direct gap 5.10 eV, as in HSE06. The band gap in HSE06 is 5.06 eV, and without phonons nothing is absorbed between the two.", "The transition across r²SCAN+rVV10's least direct gap, at a point near k = (0.5, 0.2, 0), is weak: its Kane energy 2|p|²/m is 0.01 eV, as a mean over polarisations. No transition at that point up to 3.0 eV higher has a mean Kane energy of 1 eV.", "The polarisations' onsets lie close together: their spread, from where one reaches 1 per μm to where all do, is 0.05 eV.", "Up to 12 eV, the mean ε₂, smoothed by 0.1 eV, has peaks of 0.40 at 5.6 eV, 1.3 at 7.8 eV, 1.4 at 8.5 eV and 1.4 at 9.8 eV.", "The remaining notes are on the crystal's structure and ground state.", "Its volume ends 7% smaller than in the measured structure from which it began. The calculation leaves out thermal and zero-point expansion."]}, "run_times": {"this_property": ["HSE06 single point with band energies (60 atoms, 18 k-points, bands at 8 k-points): 13 s on 16 vCPUs (AMD EPYC).", "r²SCAN+rVV10 single point with independent-particle optics (60 atoms, 36 k-points, 202 bands, k·p interpolation between the k-points): 21 s on 16 vCPUs (Intel Xeon).", "r²SCAN+rVV10 single point with independent-particle optics (60 atoms, 36 k-points, 1 k-point for the optics, 84 empty bands): 23 s on 16 vCPUs (AMD EPYC).", "Together these used 15 vCPU-minutes."]}}